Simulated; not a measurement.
{"formula": "RhPt4", "space_group": "R-3m", "property": "magnetic moments under pressure", "method": {"name": "r²SCAN, from cells of slightly less and more volume with the shape and atoms relaxed, at 0 K", "program": "dft", "known_error": "In our tests of r²SCAN on three strongly magnetic metals, the net moment's fall with pressure was within 12% of the measured one in two of them, but three times too small in YFe₂, and in 29 crystals whose d ln m/d ln V was 1 or more, another meta-GGA found no magnetic order in half, and typically differed by a factor of two in the rest."}, "notes": ["The values leave out spin–orbit coupling.", "The remaining notes are on the crystal's structure and ground state.", "Another structure of this formula, one from Alexandria in space group I4/m, lies 10 meV per atom below the crystal.", "The magnetic orders were compared without spin–orbit coupling, which is strong on Rh, and can change which is lowest.", "r²SCAN can give a metal moments that are too large, or that the real one lacks, and can choose the wrong order."], "caution": "The crystal's structure or ground state is in some doubt; see the notes after the results.", "structure": {"cell": {"a": 2.766, "c": 34.095}, "sites": [["Rh", "3a", 0, 0, 0], ["Pt", "6c", 0, 0, 0.2006], ["Pt", "6c", 0, 0, 0.398]], "relaxed_in": "r²SCAN", "starting_structure": "a calculated one from the Alexandria database"}, "values": {"log_moment_slope_with_log_volume": 3.8, "hydrostatic_bulk_modulus_GPa": 258}, "ground_state": {"method": "r²SCAN", "program": "dft", "energy_above_hull_meV_per_atom": 10, "magnetic_order": "antiferromagnetic", "kind_of_order_is_decided_in_this_method": false}, "notes_on_the_results": {"notes": ["With 2% less and more volume (steps of 0.02 in ln V), and the shape and atoms relaxed, in the same magnetic order, the pressure changes by +5.43 and −4.87 GPa, which is a bulk modulus of 258 GPa. Each 1% of volume changes a by 0.31% and c by 0.38%.", "The integral of the spin density's size, which is 0.43 μB per atom, changes by −8.00% when squeezed and by +7.18% when stretched, so d ln m/d ln V is 3.80.", "The remaining notes are on the crystal's structure and ground state.", "The magnetic order is undecided, since the lowest states are too close to rank with confidence."]}, "run_times": {"this_property": ["r²SCAN relaxation in a fixed cell, 5 runs (10 atoms, 784 k-points, spin-polarised): from 18 s (2 steps) to 41 s (3 steps) on 16 vCPUs (Intel Xeon), summing to 2.0 min."]}}